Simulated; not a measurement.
{"formula": "Zr2ZnP", "space_group": "Amm2", "property": "electric field gradients and quadrupole couplings", "method": {"name": "r²SCAN", "program": "dft", "known_error": "In our tests on 74 crystals, 83 quadrupole couplings of various elements lay typically 10% from the measured ones, and within 25% four times in five, though small ones can be far off."}, "notes": ["The gradients are for atoms at rest. Vzz is the tensor's principal value of largest size. A coupling is the size of eQVzz/h, for the isotope's tabulated quadrupole moment Q (Stone, IAEA, INDC(NDS)-0833, 2021). A site's number counts its element's sites in the structure's order."], "caution": "Some of these results are doubtful; see the notes after them.", "structure": {"cell": {"a": 3.743, "b": 3.751, "c": 10.035}, "sites": [["Zr", "2a", 0, 0, 0], ["Zr", "2b", 0.5, 0, 0.2954], ["Zn", "2a", 0, 0, 0.7258], ["P", "2b", 0.5, 0, 0.57]], "relaxed_in": "r²SCAN", "starting_structure": "a calculated one from the Alexandria database"}, "values": {"sites": {"Zr1": {"Vzz_1e21_V_per_m2": -7.54, "asymmetry": 0.01, "isotope": "91Zr", "quadrupole_coupling_size_MHz": 32.1, "highest_NQR_line_MHz": 9.63}, "Zr2": {"Vzz_1e21_V_per_m2": -5.72, "asymmetry": 0.98, "isotope": "91Zr", "quadrupole_coupling_size_MHz": 24.3, "highest_NQR_line_MHz": 6.46}, "Zn": {"Vzz_1e21_V_per_m2": 3.85, "asymmetry": 0.9, "Vzz_axis": "along a", "isotope": "67Zn", "quadrupole_coupling_size_MHz": 11.4, "highest_NQR_line_MHz": 3.05}, "P": {"Vzz_1e21_V_per_m2": -1.9, "asymmetry": 0.35}}}, "ground_state": {"method": "r²SCAN", "program": "dft", "energy_above_hull_meV_per_atom": 68, "magnetic_order": "none"}, "notes_on_the_results": {"notes": ["At Zr1, Zr2 and P, a coarser mesh of k-points may change the gradient by up to a quarter, or by 0.04 × 10²¹ V/m² where it is small.", "Where the asymmetry is near 1, Vzz's sign and axis say little."]}, "run_times": {"this_property": ["r²SCAN single point with electric field gradients, 2 runs (4 atoms): 14 s (5,760 k-points) and 53 s (14,520 k-points) on 16 vCPUs (Intel Xeon)."]}}